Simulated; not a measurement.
{"formula": "Ag2GeSeS2", "space_group": "Cmc2_1", "property": "surface energy and band edges", "of": {"face": "(0 1 0)", "termination": "Ag2Se, with Ge at 0.14 Å beneath it as cut"}, "method": {"name": "r²SCAN on a slab, with HSE06 for the band edges that are marked so", "program": "dft", "known_error": "In our tests on ten faces, ionisation energies were on average 0.4 eV off in HSE06 and 0.8 in r²SCAN, and up to 1.1 and 1.7 too low (MgO), and seven faces' affinities 0.3 and 0.4 eV off on average, and up to 0.9 and 1.2; the surface energy is untested."}, "notes": ["The cut breaks 5.0 Ag–S (2.52 Å) and 2.5 Ge–Se (2.42 Å) bonds per nm², for the two new faces together.", "The slab is bare and stoichiometric. A learned potential (PET-OMat) chose its cut and starting positions, from which r²SCAN relaxed it, with its middle held. A reconstruction may have been missed.", "The remaining notes are on the crystal's structure and ground state.", "r²SCAN puts Cu's and Ag's filled d levels too high, so such a compound's gap is typically 0.6 to 1.1 eV too narrow, and can close."], "values": {"surface_energy_J_per_m2": 0.24, "ionisation_energy_eV": 5.71, "electron_affinity_eV": 4.91, "ionisation_energy_hse06_eV": 6.16, "electron_affinity_hse06_eV": 4.7, "gap_at_face_eV": 0.8, "tensile_surface_stress_averaged_over_directions_N_per_m": 0.0, "outer_atoms_move_out_from_slab_middle_A": {"Se": 0.19, "Ag": -0.87}}, "structure": {"cell": {"a": 11.938, "b": 7.113, "c": 6.653}, "sites": [["Ag", "8b", 0.1678, 0.1428, 0], ["Ge", "4a", 0, 0.3344, 0.4588], ["Se", "4a", 0, 0.347, 0.8302], ["S", "8b", 0.1554, 0.1912, 0.3758]], "relaxed_in": "r²SCAN", "starting_structure": "a calculated one, made by putting other elements into a structure from the Materials Project or the Crystallography Open Database and relaxing it with the learned potential PET-OMat", "slab": {"atoms": 60, "thickness_A": 17.8, "surface_cell": {"a": 6.65, "b": 11.94, "gamma": 90.0}}}, "ground_state": {"method": "r²SCAN", "program": "dft", "energy_above_hull_meV_per_atom": 9, "magnetic_order": "none"}, "run_times": {"this_property": ["The learned potential PET-OMat, first guess at the structure, which DFT may not use (12 atoms): 13 s on 4 vCPUs (AMD EPYC).", "The learned potential PET-OMat, screening and relaxations of candidate slabs, 3 runs (at most 128 atoms): from 74 s (1 face) to 5.2 min (12 faces) on 16 vCPUs (AMD EPYC), summing to 7.9 min.", "r²SCAN relaxation in a fixed cell, 7 runs (cell with vacuum): from 46 s (36 atoms, 8 k-points, 6 steps) to 1.7 min (60 atoms, 8 k-points, 6 steps) on 16 vCPUs (AMD EPYC), summing to 7.2 min.", "r²SCAN single point, 7 runs: from 17 s (12 atoms, 120 k-points) to 63 s (36 atoms, 6 k-points, cell with vacuum) on 4 vCPUs (AMD EPYC), summing to 3.9 min.", "r²SCAN single point, 6 runs (cell with vacuum): from 23 s (24 atoms, 25 k-points) to 64 s (60 atoms, 15 k-points) on 16 vCPUs (AMD EPYC), summing to 3.4 min.", "r²SCAN single point with band energies, 3 runs (cell with vacuum): from 59 s (36 atoms, 25 k-points, bands at 16 k-points) to 2.2 min (60 atoms, 15 k-points, bands at 14 k-points) on 16 vCPUs (AMD EPYC), summing to 4.2 min.", "r²SCAN single point with band energies, 2 runs (12 atoms, bands at 1 k-point): 9 s (64 k-points) and 12 s (105 k-points) on 4 vCPUs (AMD EPYC).", "HSE06 single point with band energies (12 atoms, 64 k-points, bands at 1 k-point): 50 s on 16 vCPUs (AMD EPYC).", "HSE06 single point, 3 runs (cell with vacuum): from 5.0 min (24 atoms, 9 k-points) to 15 min (36 atoms, 6 k-points) on 16 vCPUs (AMD EPYC), summing to 26 min.", "Together these used 14 vCPU-hours.", "These runs were for 4 cuts of its faces together."]}}